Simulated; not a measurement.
{"formula": "TaCoB", "space_group": "Pnma", "property": "a calculation that gave no result", "of": {"calculation": "the spins' linear response", "settings": {"transition": "Curie", "functional": "r2SCAN"}}, "method": {"name": "the spins' linear response, for the crystal as relaxed in r²SCAN", "program": "dft"}, "notes": ["The remaining notes are on the crystal's structure and ground state.", "r²SCAN puts the magnetic metals Cr, Fe and Co too low in energy beside many of their compounds, so one that has been made can seem unstable, most of all where that element is among its competing phases."], "caution": "The crystal's structure or ground state is in some doubt; see the notes after the results.", "structure": {"cell": {"a": 5.777, "b": 3.321, "c": 6.728}, "sites": [["Ta", "4c", 0.0248, 0.25, 0.182], ["Co", "4c", 0.1437, 0.25, 0.5601], ["B", "4c", 0.2721, 0.25, 0.8794]], "relaxed_in": "r²SCAN", "starting_structure": "a calculated one from the Open Quantum Materials Database"}, "ground_state": {"method": "r²SCAN", "program": "dft", "energy_above_hull_meV_per_atom": 41, "magnetic_order": "ferromagnetic", "kind_of_order_is_decided_in_this_method": false}, "notes_on_the_results": {"notes": ["The calculation in r²SCAN gave no ordering temperature. In this calculation the moments die, so there is nothing to couple.", "The remaining notes are on the crystal's structure and ground state.", "The crystal lies 41 meV per atom above another structure of this formula, one built by analogy with a form of TaFeB, in space group P-62m.", "Another structure of this formula, one from the Materials Project in space group Pmmn, lies 32 meV per atom below the crystal.", "The magnetic order is undecided, since the lowest states are too close to rank with confidence. DFT often gives a metal weak moments that the real one lacks, so this one's may not be real."]}, "run_times": {"this_calculation": ["r²SCAN single point (12 atoms, 108 k-points, spin-polarised, light settings): 24 s on 4 vCPUs (Intel Xeon)."]}}